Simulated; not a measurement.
{"formula": "CaZnGe", "space_group": "Pnma", "property": "plasma frequency and Fermi velocity", "method": {"name": "r²SCAN", "program": "The DFT code and BoltzTraP2 26.3.1", "known_error": "In our tests on 28 metals, its plasma frequencies missed the measured ones by 13% in the median and were mostly too high, most of all in the magnets Fe and FeSn, at 1.7 and 2.6 times the measured."}, "notes": ["BoltzTraP2 interpolated the bands from 2565 irreducible k-points. The sums over the Fermi surface are at 300 K, without spin–orbit coupling. The plasma frequency is Drude's, unscreened. All electrons are taken to have one mean free path λ, which isn't calculated. Correlations that make electrons heavier are left out."], "caution": "The crystal's structure or ground state is in some doubt; see the notes after the results.", "values": {"plasma_frequency_eV": 1.64, "rms_fermi_velocity_1e5_m_per_s": 4.28, "resistivity_times_mean_free_path_1e-16_ohm_m2": 82.7, "lowest_plasma_frequency_eV": 1.37, "highest_plasma_frequency_eV": 1.81, "resistivity_times_mean_free_path_along_best_axis_1e-16_ohm_m2": 71.7, "resistivity_times_mean_free_path_along_worst_axis_1e-16_ohm_m2": 110}, "structure": {"cell": {"a": 7.351, "b": 4.36, "c": 7.607}, "sites": [["Ca", "4c", 0.0038, 0.25, 0.2035], ["Zn", "4c", 0.1725, 0.25, 0.5789], ["Ge", "4c", 0.2864, 0.25, 0.9048]], "relaxed_in": "r²SCAN", "starting_structure": "a calculated one from the Open Quantum Materials Database"}, "ground_state": {"method": "r²SCAN", "program": "dft", "energy_above_hull_meV_per_atom": 29, "magnetic_order": "none"}, "notes_on_the_results": {"notes": ["The plasma frequency is 1.81 eV along b, 1.71 along c and 1.37 along a, with a root mean square of 1.64. On their own k-mesh, these sums have 0.11 states per eV and atom at the Fermi level.", "The resistivity times λ is 71.7 × 10⁻¹⁶ Ω m² along b, 75.4 along c and 110 along a, with a harmonic mean of 82.7.", "The remaining notes are on the crystal's structure and ground state.", "The crystal lies 29 meV per atom above another structure of this formula, one from the Materials Project in space group P6_3/mmc."]}, "run_times": {"this_property": ["r²SCAN single point with band energies, 10 runs (12 atoms, 180 k-points): from 11 s (bands at 160 k-points) to 90 s (bands at 1,283 k-points) on 16 vCPUs (Intel Xeon), summing to 6.8 min.", "BoltzTraP2, band interpolation and Boltzmann transport, 5 runs (12 atoms): from 3 s (5 bands, 63 irreducible k-points) to 39 s (7 bands, 2,565 irreducible k-points) on 4 vCPUs (AMD EPYC), summing to 59 s.", "Together these used 1.9 vCPU-hours."]}}